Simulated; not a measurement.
{"formula": "Cr2AlC", "space_group": "P6_3/mmc", "property": "relaxed structure and ground state", "method": {"name": "vdW-DF2", "program": "VASP 6.6.1", "in_general": "The crystal is relaxed with density functional theory in VASP, a plane-wave PAW code, using vdW-DF2, a nonlocal van der Waals functional, with spin. DFT starts from a learned potential's guess (PET-MAD or PET-OMat) where that lies near the starting structure, and from the starting structure too where the guess goes far. A few collinear magnetic orders are tried wherever a moment survives, and the relaxation keeps the starting symmetry unless such an order lowers it. All this is at 0 K, for perfectly ordered crystals, without zero-point energy, spin–orbit coupling or a Hubbard U. VASP gives the energies, forces and stresses, and our own optimiser moves the atoms and the cell, with the stress corrected for the finite cutoff.", "caveats": ["This functional's exchange is a GGA's, which makes a magnetic insulator's gap far too narrow, or closes it. In our test rev-vdW-DF2 gave NiCl₂ 1.0 eV, where HSE06 gave 4.2."]}, "notes": ["This functional's exchange is a GGA's, which makes a magnetic insulator's gap far too narrow, or closes it. In our test rev-vdW-DF2 gave NiCl₂ 1.0 eV, where HSE06 gave 4.2."], "caution": "Some of these results are doubtful; see the notes after them.", "values": {"volume_Å3_per_atom": 11.72, "density_g_per_cm3": 5.07, "formation_energy_eV_per_atom": -0.088, "band_gap_eV": 0.0, "magnetic_order": "antiferromagnetic", "net_spin_moment_μB_per_formula_unit": 0.0, "largest_atomic_spin_moment_μB": 0.72}, "structure": {"cell": {"a": 2.902, "c": 12.853}, "sites": [["Cr", "4f", "1/3", "2/3", 0.5857], ["Al", "2c", "1/3", "2/3", 0.25], ["C", "2a", 0, 0, 0]], "relaxed_in": "vdW-DF2", "starting_structure": "a calculated one from the Materials Project", "before_relaxation": {"space_group": "P6_3/mmc", "cell": {"a": 2.825, "c": 12.601}, "sites": [["Cr", "4f", "1/3", "2/3", 0.5851], ["Al", "2c", "1/3", "2/3", 0.25], ["C", "2a", 0, 0, 0]]}}, "notes_on_the_results": {"notes": ["Relaxed Cr₂AlC: space group P6_3/mmc, 8 atoms in the primitive cell, 11.72 Å³ per atom, 5.07 g/cm³", "Neighbours: Cr has 3 C at 2.01 Å, 3 Al at 2.70 Å and 9 Cr (3 at 2.77 and 6 at 2.90 Å). Al has 6 Cr at 2.70 Å and 6 Al at 2.90 Å [anticuboctahedron]. C has 6 Cr at 2.01 Å [CCr₆ octahedron].", "Formation energy: −0.088 eV per atom, from antiferromagnetic bcc Cr (space group Im-3m), fcc Al (space group Fm-3m) and graphite (space group P6_3/mmc).", "Magnetism: antiferromagnetic, with no net moment. Spins are opposed in 2/3 of the Cr–Cr pairs at 2.77 Å and in 2/3 at 2.90 Å. The spins form alternating (110) layers, 1.5 Å apart. The moments within atomic spheres, whose radii are about 0.4 of each atom's shortest bond and so grow with it, are Cr ±0.72, C ±0.03 μB.", "This is the lowest state found from 16 collinear starts. On the structure relaxed from parallel spins, rougher runs with fewer k-points give the states these energies in meV per Cr, by the share of Cr–Cr pairs that are opposed: this order (2/3 at 2.76 Å), −10.9; 1/3 at 2.76 Å (0.5 μB on Cr), −5.2; no moments, 0; parallel, +10.7. With each relaxed and with the full k-points, this state lies 14.1 meV per Cr below the state without moments.", "This order shifts atoms by up to 0.01 Å, which is averaged out in the structure above.", "Band gap (vdW-DF2): none, so it is a metal. The density of states at the Fermi level, averaged over about 0.1 eV, is 0.72 per eV per atom."]}, "run_times": {"this_calculation": ["VASP, vdW-DF2 single point, 15 runs (8 atoms): from 30 s (363 k-points, light settings) to 37 min (363 k-points, spin-polarised, light settings) on 16 vCPUs, summing to 70 min.", "VASP, vdW-DF2 single point, 6 runs (16 atoms, spin-polarised): from 2.8 min (216 k-points, light settings) to 6.0 min (162 k-points, light settings) on 32 vCPUs, summing to 24 min.", "The learned potential PET-OMat, finite-difference Hessian to precondition DFT's relaxation, 8 runs: from 9 s to 15 s (both of those: 8 atoms) on 4 vCPUs (Intel Xeon), summing to 87 s.", "VASP, vdW-DF2 relaxation, 7 runs (8 atoms): from 2.6 min (300 k-points, 4 steps) to 12 min (300 k-points, spin-polarised, 6 steps) on 16 vCPUs, summing to 45 min.", "VASP, vdW-DF2 relaxation (16 atoms, 100 k-points, spin-polarised, 4 steps): 9.2 min on 32 vCPUs (AMD EPYC).", "VASP, vdW-DF2 single point with band energies (16 atoms, 294 k-points, bands at 142 k-points, spin-polarised): 9.2 min on 32 vCPUs (Intel Xeon).", "Together these used 53 vCPU-hours."]}}